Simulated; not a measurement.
{"formula": "BaAg4Au8", "space_group": "I4/mmm", "property": "optical response and colour of a metal", "method": {"name": "r²SCAN", "program": "dft", "known_error": "In our tests on 21 metals, its reflectance near 633 nm missed the measured one by 4 percentage points in the median, but by 19 to 28 in copper, TiN and AuAl₂, and in an earlier test by 38 in VN."}, "notes": ["The spectrum is that of independent particles, without local fields or spin–orbit coupling. The free electrons' damping isn't calculated, but taken as 0.1 eV. The transitions between bands are smeared by 0.1 eV, and their lifetimes, which would smooth peaks and dips, are left out.", "A reflectance is a flat surface's at normal incidence, and the colour is that of its mirror reflection in daylight. They and ε are means over polarisations. The film is free-standing and has that mean ε, and the sunlight is AM1.5G. The sphere is far smaller than the wavelength, and a value for a range is a mean over photon energy.", "r²SCAN puts the filled d bands of Ag and Au too high, so any transitions from them begin too low, in a true metal by some tenths of an eV.", "The lowest plasmon is taken as the first energy at which ε₁ rises through zero with an ε₂ under 2, or under 5 if that zero is sharp."], "structure": {"cell": {"a": 9.494, "c": 5.674}, "sites": [["Ba", "2a", 0, 0, 0], ["Ag", "8f", 0.25, 0.25, 0.25], ["Au", "8i", 0.3508, 0, 0], ["Au", "8j", 0.2779, 0.5, 0]], "relaxed_in": "r²SCAN", "starting_structure": "a calculated one from the Alexandria database"}, "values": {"unscreened_plasma_energy_of_free_electrons_eV": 4.66, "least_unscreened_plasma_energy_over_polarisations_eV": 4.54, "polarisation_of_plasmon_and_onset": "none, as they are those of the mean ε", "lowest_plasmon_eV": null, "interband_onset_eV": null, "reflectance_percent": {"450 nm": 51, "550 nm": 67, "633 nm": 73, "650 nm": 73}, "permittivity_at_633_nm": {"ε1": -13, "ε2": 12}, "interband_ε2": {"0.5 eV": 89, "0.75 eV": 74, "1 eV": 47, "1.25 eV": 28, "1.5 eV": 20, "2 eV": 11, "3 eV": 6.5, "5 eV": 5.2}, "plasmonic_quality_−ε1/ε2_at_633_nm": 1.1, "colour_CIELAB": {"L*": 86, "a*": -1, "b*": 14, "C*": 15}, "sunlight_absorbed_by_an_opaque_piece_percent": 30, "daylight_through_a_10_nm_film_percent": 38, "width_of_hyperbolic_range_eV": 0.0, "absorption_of_a_small_sphere_in_water_um2_per_um3": {"400 to 700 nm": 29, "700 to 1350 nm": 3.8}, "mean_interband_ε2_from_800_to_2500_nm": 49}, "ground_state": {"method": "r²SCAN", "program": "dft", "energy_above_hull_meV_per_atom": 58, "magnetic_order": "none"}, "notes_on_the_results": {"notes": ["The free electrons' plasma energy is 4.66 eV (4.7 across c and 4.5 along c). The mean ε₁ first rises through zero at 6.58 eV, but with an ε₂ of 2.9 that is too damped to count as a plasmon. With such a loss a zero counts only if its width is under a fifth of its energy, and this one's width is more than that energy. The mean ε has no plasmon up to 21 eV.", "The mean ε₂ of the transitions between bands is already over 1 at 0.3 eV, the lowest energy that is looked at, so no onset is given.", "At 633 nm, by axis, ε is −16 + 10i across c and −8.8 + 16i along c. Depending on the polarisation, it reflects 78% across c and 63% along c, a contrast of 14 points by the unrounded values.", "The absorption of a small sphere of it in water has no strong, clear peak between 0.5 and 5 eV, but rises to 92 μm² per μm³ by 5 eV. The sphere's plasmon needs ε₁ near −3.5 and a small ε₂.", "From 6.41 eV to 6.76 eV, ε₁ is negative for one polarisation and positive for another. But to count as hyperbolic it has to be larger in size than ε₂ in both, and no such range is 0.05 eV wide. Within that stretch it comes nearest at 6.64 eV, where ε is 0.11 + 3.1i across c and −0.14 + 2.7i along c."]}, "run_times": {"this_property": ["r²SCAN single point with independent-particle optics (13 atoms, 256 k-points, 128-point k-mesh for the optics, 199 bands, k·p interpolation between the k-points): 2.9 min on 4 vCPUs (Intel Xeon)."]}}